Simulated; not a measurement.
{"formula": "CsPbHgBr5", "space_group": "C2/c", "property": "orbital make-up of the electronic states", "method": {"name": "r²SCAN+rVV10, with Löwdin's projections of the states", "program": "our DFT code", "known_error": "In our tests on 61 crystals, our DFT code and VASP agreed within 0.05 eV on a centre and 1 point on a share nine times in ten, but another choice of orbitals often changes a share by 10 to 60% of itself, and typically moves a centre by 0.1 eV, or by 0.3 for an early metal's d and 0.7 for a metal's p."}, "notes": ["Our DFT code projects the states on free atoms' orbitals, made orthogonal by Löwdin's method, and our own script averages over energy, so counts and shares are approximate.", "A shell's centre is the mean energy of the middle 80% of its filled states, over all its element's atoms, and its marks are the means around their 10% and 90% points. Its count includes its share of the bonds, so a formally empty shell has one too.", "Energies are from the valence-band top, and states are counted down to −17 eV. A shell may have gaps between its marks, so its centre is a mean and needn't be a level. Weight in a distant band can pull a mark far out, and the centre too.", "The shares of the highest filled and the lowest empty state are means over any states that are degenerate with them. Those within 0.3 eV can differ, since a flatter band nearby can outweigh that state.", "The empty d shell of Cs isn't projected on, so the other atoms' shares take in part of that weight.", "These states are calculated without spin–orbit coupling, which would split Br 4p, Cs 5p, Hg 5d and Pb 6p.", "The remaining notes are on the crystal's structure and ground state.", "Without spin–orbit coupling, the gap in r²SCAN+rVV10 of a halide of Tl or Pb is typically about 10% too narrow.", "With spin–orbit coupling a gap in r²SCAN+rVV10 is usually too narrow, so it needn't be nearer the real one than the gap without."], "caution": "Some of these results are doubtful; see the notes after them.", "values": {"filled_shells": {"Cs 5p": {"electrons_per_atom": 6.0, "centre_eV": -7.01, "lower_mark_eV": -7.1, "upper_mark_eV": -6.9}, "Pb 6s": {"electrons_per_atom": 2.0, "centre_eV": -6.46, "lower_mark_eV": -8.0, "upper_mark_eV": -0.5}, "Pb 6p": {"electrons_per_atom": 1.4, "centre_eV": null, "lower_mark_eV": null, "upper_mark_eV": -1.7}, "Hg 5d": {"electrons_per_atom": 10.0, "centre_eV": -5.99, "lower_mark_eV": -6.2, "upper_mark_eV": -4.7}, "Br 4p": {"electrons_per_atom": 5.5, "centre_eV": -1.66, "lower_mark_eV": -3.7, "upper_mark_eV": -0.8}}, "shares_within_0.3_eV_of_the_valence_band_top_percent": {"Br 4p": 79, "Pb 6s": 18, "Pb 6p": 1, "Hg 5d": 1, "the rest": 1}, "shares_within_0.3_eV_of_the_conduction_band_bottom_percent": {"Br 4p": 30, "Pb 6p": 18, "the rest": 52}, "shares_of_the_highest_filled_state_percent": {"Br 4p": 79, "Pb 6s": 20, "the rest": 1}, "shares_of_the_lowest_empty_state_percent": {"Br 4p": 25, "Pb 6p": 25, "the rest": 49}}, "structure": {"cell": {"a": 9.662, "b": 13.132, "c": 10.587, "beta": 112.17}, "sites": [["Cs", "4e", 0, 0.359, 0.25], ["Pb", "4a", 0, 0, 0], ["Hg", "4e", 0, 0.6868, 0.25], ["Br", "4e", 0, 0.0918, 0.25], ["Br", "8f", 0.1199, 0.2129, 0.6025], ["Br", "8f", 0.1845, 0.4245, 0.9579]], "relaxed_in": "r²SCAN+rVV10", "starting_structure": "a calculated one from the Alexandria database"}, "ground_state": {"method": "r²SCAN+rVV10", "program": "our DFT code", "energy_above_hull_meV_per_atom": 62, "magnetic_order": "none"}, "notes_on_the_results": {"notes": ["Part of Pb 6p lies far down, among the s bands, which pull its lower mark down to −14.0 eV, and can pull its centre too, which comes out at −3.90 eV, so neither is given as a value.", "The highest energy at which Cs 5p holds most of the states is −6.93 eV, with no empty range between that and the next filled states.", "The rest of the states lies in shells that aren't named, such as most elements' outer s, or in no orbital, as between the atoms. At the conduction-band bottom it is so large that the named shells are a poor description. Most metals' empty p shells aren't projected on, so their neighbours' counts and shares take in part of that weight."]}, "run_times": {"this_property": ["Our DFT code, r²SCAN+rVV10 single point with density of states (16 atoms, 48 k-points, 384-point k-mesh for the density of states): 64 s on 16 vCPUs (Intel Xeon)."]}}